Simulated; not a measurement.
{"material": "amorphous SiO₂/largely crystalline HfO₂ with an oxide layer of 75% V and 25% Sr", "family": "dipole layers between amorphous silica and largely crystalline hafnia", "design": {"dopant": "V", "codopant": "Sr", "share": 25}, "added_cations_1e14_per_cm2": {"Sr": 1.81, "V": 5.44}, "method": "Learned potentials made this structure. NEP89 quenched the two films, and PET-MAD relaxed them, and then, with every mass set to 25 u, melted the middle of the stack at 5000 K, held it at 3200 K for 4.5 ps, cooled it to 1400 K in 9 ps and then to 100 K, and relaxed it. r²SCAN at 500 eV (PAW, Γ point, dipole correction) then relaxed it for up to 12 steps, towards 0.12 eV/Å. Atoms tagged 0 stayed where the potentials put them, and those tagged 2 moved as one body. The undoped stacks' and crystalline oxides' values were calculated beforehand in the DFT code, with the same PAW files. A threshold shift is the vacuum step of a blank, which is the same stack with a layer of HfO₂, less this stack's.", "check_against_measurements": "This method missed its check: for six elements, differences between mean shifts were 0.32 V off, where 0.25 was allowed and predicting no change gives 0.44. That supports a large change's direction, and not its size. The other quantities are unchecked. Measured with Sr alone, in other stacks: the most negative of five caps of unknown dose (Kirsch et al., Applied Physics Letters, 2008), whose shifts were 0.25 to 0.6 V in size (Sivasubramani et al., VLSI Symposium 2007). No measured shift was compared for V.", "limits": "There is no silicon channel, gate metal or fixed charge, and the layer was put at the interface by hand. The potentials have no explicit long-range electrostatics. PET-MAD's energies favour large dipoles more than r²SCAN's do, so it probably exaggerates differences between layers. The slab's free faces can set its gap. The melt's height is fixed by an assumed volume for each oxide, which the added thickness mostly repeats.", "note": "This is one small glass. Its step scatters from glass to glass by 0.6 to 1.2 V, depending on the layer, so only the mean of many is a prediction. A state's shares are as the DFT code divides it among the atoms, and another division would give other shares.", "zero_of_the_shifts": "The blank only adds HfO₂ to HfO₂, which should shift nothing, yet its vacuum step lies 0.26 ± 0.05 V from that of the stack with no layer, for an unknown cause. So the zero of these shifts is unsure by about that much, and those from the blank were mostly more negative than the measured ones.", "threshold_shift_of_all_cells_V": {"mean": -0.378, "standard_error": 0.071, "cells": 126, "mean_from_the_stack_with_no_layer": -0.111}, "r2SCAN": {"vacuum_step_hafnia_less_silica_eV": -1.581, "slab_gap_eV": 1.939, "highest_filled_state_shares": {"O": 0.94, "Si": 0.04, "Hf": 0.0, "Sr": 0.01, "V": 0.0}, "lowest_empty_state_shares": {"O": 0.28, "Si": 0.01, "Hf": 0.01, "Sr": 0.0, "V": 0.71}, "threshold_shift_V": -0.037, "largest_force_left_eV_per_angstrom": 0.061, "dopants": {"Sr": {"effective_coordination_number": 6.02, "oxygen_bond_angstrom": 2.558, "share_of_its_oxygens_on_Si": 0.29, "share_of_its_oxygens_on_Hf": 0.43}, "V": {"effective_coordination_number": 3.64, "oxygen_bond_angstrom": 1.702, "share_of_its_oxygens_on_Si": 0.19, "share_of_its_oxygens_on_Hf": 0.38}}, "Si_O_Si_bridges": 45, "oxygens_on_one_Si": 6, "O_O_bonds": 0}, "structure_from_the_learned_potentials": {"cell_angstrom": [10.5, 10.5, 30.0], "elements": "O O O O O O Si Si O Si Si O Si Si O O O Si O O O O O Si O Si O O O O O O Si O O Si Si Si O Si O O O O Si O O O Si O O Si Si Si O Si O O O Si O Si O O O Si O O O Si O O O Hf O Hf O O Hf O O O O O Hf Hf O O O O O O Hf O Hf O O O O Hf O O O O O O Hf Hf Hf Hf O O Hf O O O Hf Hf O O O Hf O O O Hf Hf Hf O Hf O O O Hf Hf O O Hf O O O O O Hf Sr O O O O V Sr O O O O V O V O O O O V O O O O V V", "tags": "0100101101011100000011111000011001011101100101010000111000100011111111112112211222121222121121121111222111121211222221222121222221211211121121111111111111111111111111111", "positions_angstrom": [[6.141, 8.973, 7.459], [10.178, 3.826, 11.724], [9.391, 1.949, 9.219], [10.166, 5.298, 6.413], [0.902, 7.779, 10.035], [6.963, 2.756, 8.571], [8.326, 3.2, 9.307], [0.419, 10.003, 13.304], [1.742, 6.793, 5.641], [4.186, 8.762, 10.676], [8.683, 5.002, 7.019], [8.736, 0.483, 11.232], [8.629, 3.765, 12.155], [0.531, 10.426, 16.263], [5.403, 3.307, 6.614], [3.148, 7.397, 7.818], [1.824, 9.548, 8.142], [3.17, 6.574, 6.413], [3.683, 3.306, 8.591], [4.172, 9.455, 9.208], [5.356, 9.207, 11.724], [8.407, 2.457, 13.09], [9.085, 7.02, 11.111], [3.302, 3.407, 10.177], [4.259, 7.143, 10.447], [0.199, 6.823, 6.163], [8.494, 9.266, 6.735], [4.538, 7.1, 5.685], [6.724, 8.22, 5.164], [4.133, 0.679, 12.941], [1.979, 3.985, 12.926], [7.877, 6.436, 6.798], [0.592, 8.653, 8.729], [1.866, 4.158, 10.34], [10.077, 9.801, 9.212], [9.028, 0.426, 9.656], [0.123, 7.411, 11.404], [5.386, 10.145, 13.055], [7.638, 0.006, 8.973], [7.712, 6.559, 11.934], [2.894, 9.587, 11.302], [3.407, 5.007, 6.665], [8.854, 4.558, 8.592], [0.926, 6.14, 11.982], [5.357, 8.448, 6.102], [8.098, 5.154, 12.738], [4.016, 9.436, 6.444], [3.427, 2.958, 14.895], [8.147, 7.855, 5.953], [7.968, 3.675, 6.334], [6.979, 1.038, 6.626], [7.304, 10.127, 7.447], [2.876, 0.627, 11.884], [5.171, 5.781, 10.125], [6.854, 0.343, 13.146], [4.506, 4.257, 7.58], [0.11, 7.644, 7.565], [5.345, 5.358, 8.494], [7.329, 7.668, 12.969], [3.329, 9.028, 7.892], [9.567, 7.525, 5.185], [6.842, 2.643, 6.962], [7.82, 3.438, 10.801], [9.402, 0.062, 13.601], [3.733, 9.098, 17.218], [8.314, 0.895, 12.721], [4.432, 4.453, 10.78], [0.864, 9.663, 14.835], [6.609, 6.12, 10.779], [1.104, 4.558, 11.713], [1.407, 0.623, 12.634], [3.125, 1.905, 10.874], [10.437, 3.534, 24.834], [3.43, 9.228, 19.458], [10.29, 5.836, 17.853], [10.435, 10.224, 23.309], [5.186, 9.106, 23.022], [5.309, 7.715, 18.904], [5.218, 6.58, 20.751], [5.185, 6.384, 22.823], [5.186, 3.855, 23.013], [6.933, 3.535, 24.832], [3.451, 2.481, 21.022], [8.685, 9.11, 23.016], [5.192, 1.316, 20.732], [6.935, 4.973, 23.303], [10.438, 6.34, 24.774], [10.433, 1.091, 24.786], [5.197, 2.666, 19.21], [1.684, 9.105, 23.017], [5.865, 7.473, 16.287], [3.448, 5.238, 21.181], [1.684, 7.632, 24.406], [3.424, 10.474, 21.163], [3.482, 3.847, 19.515], [8.686, 3.86, 23.02], [8.761, 6.892, 16.082], [1.77, 0.008, 19.262], [1.746, 1.027, 16.424], [6.917, 9.186, 19.377], [5.193, 1.134, 22.825], [8.685, 6.387, 22.82], [3.432, 8.78, 24.836], [6.935, 10.436, 21.112], [10.33, 7.735, 20.662], [10.204, 2.514, 20.563], [6.843, 3.867, 19.501], [1.685, 2.386, 24.411], [8.692, 6.482, 20.712], [5.185, 7.634, 24.409], [1.912, 5.28, 19.16], [7.822, 2.817, 16.098], [10.437, 4.971, 23.303], [3.436, 6.338, 24.778], [1.69, 6.382, 22.82], [10.434, 8.782, 24.833], [3.435, 10.219, 23.308], [0.124, 9.263, 19.353], [6.934, 6.341, 24.777], [6.936, 8.783, 24.835], [8.686, 1.139, 22.825], [1.627, 1.419, 20.725], [1.687, 3.852, 23.016], [8.004, 2.184, 18.742], [3.436, 3.532, 24.833], [3.436, 4.97, 23.303], [8.684, 7.637, 24.405], [5.187, 2.387, 24.407], [3.438, 1.09, 24.777], [8.635, 1.255, 20.643], [1.681, 1.132, 22.828], [6.898, 5.219, 21.175], [3.546, 7.781, 20.888], [6.936, 10.225, 23.31], [0.17, 4.124, 19.213], [10.468, 0.009, 21.129], [5.18, 5.167, 19.304], [8.686, 2.386, 24.412], [5.184, 10.321, 19.316], [0.047, 5.265, 21.107], [6.94, 1.092, 24.785], [6.993, 5.33, 17.558], [1.274, 4.71, 15.588], [1.744, 6.602, 20.677], [1.766, 6.906, 16.684], [6.987, 7.754, 20.851], [3.408, 3.099, 17.456], [9.588, 0.683, 16.332], [8.665, 4.871, 19.423], [3.229, 2.002, 16.271], [7.809, 8.731, 14.896], [0.27, 8.642, 12.464], [1.804, 7.955, 19.106], [3.989, 5.866, 17.121], [4.612, 0.907, 16.305], [8.831, 2.149, 17.117], [1.731, 2.801, 19.265], [5.049, 9.701, 16.34], [6.989, 2.498, 21.016], [5.279, 9.442, 14.547], [0.387, 9.202, 17.301], [10.1, 3.214, 17.466], [8.651, 6.234, 17.555], [3.196, 6.01, 14.491], [8.736, 10.153, 19.243], [8.347, 7.537, 18.736], [6.524, 9.712, 17.159], [2.5, 4.547, 14.52], [5.466, 6.434, 17.501]]}, "structure_after_r2SCAN": {"cell_angstrom": [10.5, 10.5, 30.0], "elements": "O O O O O O Si Si O Si Si O Si Si O O O Si O O O O O Si O Si O O O O O O Si O O Si Si Si O Si O O O O Si O O O Si O O Si Si Si O Si O O O Si O Si O O O Si O O O Si O O O Hf O Hf O O Hf O O O O O Hf Hf O O O O O O Hf O Hf O O O O Hf O O O O O O Hf Hf Hf Hf O O Hf O O O Hf Hf O O O Hf O O O Hf Hf Hf O Hf O O O Hf Hf O O Hf O O O O O Hf Sr O O O O V Sr O O O O V O V O O O O V O O O O V V", "tags": "0100101101011100000011111000011001011101100101010000111000100011111111112112211222121222121121121111222111121211222221222121222221211211121121111111111111111111111111111", "positions_angstrom": [[6.141, 8.973, 7.459], [10.266, 3.785, 11.798], [9.391, 1.949, 9.219], [10.166, 5.298, 6.413], [0.947, 7.77, 10.02], [6.963, 2.756, 8.571], [8.333, 3.197, 9.305], [0.602, 9.952, 13.293], [1.742, 6.793, 5.641], [4.29, 8.734, 10.661], [8.683, 5.002, 7.019], [8.818, 0.45, 11.246], [8.706, 3.718, 12.179], [1.034, 10.187, 16.255], [5.403, 3.307, 6.614], [3.148, 7.397, 7.818], [1.824, 9.548, 8.142], [3.17, 6.574, 6.413], [3.683, 3.306, 8.591], [4.172, 9.455, 9.208], [5.512, 9.163, 11.663], [8.486, 2.405, 13.104], [9.176, 6.94, 11.117], [3.389, 3.357, 10.2], [4.339, 7.118, 10.437], [0.199, 6.823, 6.163], [8.494, 9.266, 6.735], [4.538, 7.1, 5.685], [6.724, 8.22, 5.164], [4.317, 0.533, 13.005], [2.106, 3.958, 12.972], [7.877, 6.436, 6.798], [0.592, 8.653, 8.729], [1.937, 4.062, 10.397], [10.077, 9.801, 9.212], [9.034, 0.424, 9.659], [0.208, 7.36, 11.395], [5.586, 9.993, 13.066], [7.638, 0.006, 8.973], [7.788, 6.495, 11.92], [3.026, 9.529, 11.356], [3.407, 5.007, 6.665], [8.854, 4.558, 8.592], [1.032, 6.099, 11.974], [5.357, 8.448, 6.102], [8.164, 5.108, 12.758], [4.016, 9.436, 6.444], [3.811, 2.767, 14.843], [8.147, 7.855, 5.953], [7.968, 3.675, 6.334], [6.979, 1.038, 6.626], [7.304, 10.127, 7.447], [3.065, 0.569, 11.935], [5.233, 5.752, 10.126], [7.027, 0.234, 13.19], [4.506, 4.257, 7.58], [0.11, 7.644, 7.565], [5.345, 5.358, 8.494], [7.411, 7.618, 12.941], [3.329, 9.028, 7.892], [9.567, 7.525, 5.185], [6.842, 2.643, 6.962], [7.894, 3.422, 10.818], [9.606, 0.05, 13.622], [4.3, 8.856, 17.27], [8.46, 0.836, 12.758], [4.508, 4.423, 10.787], [1.147, 9.512, 14.764], [6.684, 6.066, 10.765], [1.198, 4.505, 11.766], [1.579, 0.592, 12.647], [3.318, 1.86, 10.936], [11.114, 3.208, 24.864], [4.084, 8.931, 19.486], [10.901, 5.545, 17.872], [11.112, 9.898, 23.339], [5.863, 8.78, 23.051], [5.988, 7.425, 18.912], [5.884, 6.264, 20.772], [5.862, 6.058, 22.852], [5.863, 3.528, 23.042], [7.61, 3.209, 24.861], [4.123, 2.165, 21.052], [9.362, 8.784, 23.046], [5.849, 1.009, 20.76], [7.612, 4.647, 23.332], [11.115, 6.014, 24.804], [11.11, 0.765, 24.816], [5.846, 2.359, 19.228], [2.361, 8.778, 23.047], [6.471, 7.217, 16.259], [4.116, 4.918, 21.202], [2.362, 7.306, 24.436], [4.093, 10.156, 21.194], [4.141, 3.54, 19.541], [9.363, 3.533, 23.05], [9.444, 6.801, 16.112], [2.428, -0.29, 19.296], [2.265, 0.774, 16.378], [7.581, 8.884, 19.415], [5.87, 0.807, 22.855], [9.362, 6.061, 22.849], [4.109, 8.454, 24.866], [7.608, 10.118, 21.14], [10.993, 7.421, 20.682], [10.859, 2.196, 20.604], [7.5, 3.562, 19.556], [2.362, 2.059, 24.44], [9.356, 6.176, 20.743], [5.862, 7.308, 24.438], [2.559, 4.989, 19.177], [8.472, 2.673, 16.165], [11.114, 4.645, 23.332], [4.113, 6.012, 24.808], [2.367, 6.056, 22.85], [11.111, 8.456, 24.863], [4.112, 9.893, 23.338], [0.775, 8.963, 19.37], [7.612, 6.015, 24.807], [7.613, 8.457, 24.864], [9.363, 0.813, 22.855], [2.288, 1.106, 20.763], [2.364, 3.526, 23.046], [8.645, 1.9, 18.786], [4.114, 3.206, 24.863], [4.113, 4.644, 23.333], [9.362, 7.311, 24.434], [5.864, 2.061, 24.437], [4.115, 0.764, 24.807], [9.299, 0.945, 20.678], [2.358, 0.806, 22.858], [7.554, 4.91, 21.216], [4.215, 7.462, 20.897], [7.613, 9.899, 23.34], [0.823, 3.825, 19.255], [11.128, -0.316, 21.154], [5.856, 4.866, 19.315], [9.363, 2.06, 24.441], [5.852, 10.014, 19.347], [0.721, 4.952, 21.139], [7.617, 0.766, 24.815], [7.679, 5.135, 17.55], [1.741, 4.487, 15.682], [2.405, 6.295, 20.702], [2.403, 6.655, 16.741], [7.645, 7.449, 20.88], [3.937, 2.865, 17.453], [10.09, 0.417, 16.411], [9.314, 4.562, 19.481], [3.708, 1.812, 16.235], [8.224, 8.491, 14.855], [0.349, 8.6, 12.452], [2.453, 7.663, 19.135], [4.637, 5.599, 17.157], [5.103, 0.74, 16.275], [9.443, 1.92, 17.168], [2.387, 2.509, 19.339], [5.528, 9.536, 16.325], [7.642, 2.19, 21.057], [5.528, 9.218, 14.537], [1.038, 8.964, 17.302], [10.787, 2.883, 17.528], [9.302, 6.03, 17.532], [3.613, 5.789, 14.528], [9.386, 9.867, 19.257], [9.035, 7.28, 18.783], [7.042, 9.519, 17.047], [2.865, 4.348, 14.516], [6.119, 6.188, 17.488]]}, "run_times": ["melt and quench of 2 cells with the learned potential PET-MAD, 64 runs (169 atoms): 2,301 to 7,429 s each on 4 vCPUs (AMD EPYC, Intel Xeon).", "r²SCAN relaxation, 128 runs (169 atoms): 111 to 795 s each on 16 vCPUs (AMD EPYC, Intel Xeon).", "HSE06 single point, 4 runs (169 atoms): 723 to 1,147 s each on 16 vCPUs (AMD EPYC, Intel Xeon)."]}